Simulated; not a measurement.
{"formula": "SrCe2PN5", "space_group": "I4/mcm", "property": "effective masses", "method": {"name": "r²SCAN without spin–orbit coupling or phonons, as the bare bands' conductivity masses, averaged over each edge's carriers at 300 K", "program": "The DFT code and BoltzTraP2 26.3.1"}, "notes": ["A carrier's mass is the harmonic mean over directions.", "The distance to the next band is the least at one k-point, among the states within 0.1 eV of the edge.", "A density-of-states mass gives the effective density of states at 300 K, and can lie under the conductivity mass where a band isn't parabolic.", "Coordinates of k are in the reciprocal axes of the conventional cell."], "caution": "Some of these results are doubtful; see the notes after them.", "structure": {"cell": {"a": 6.705, "c": 10.71}, "sites": [["Sr", "4a", 0, 0, 0.25], ["Ce", "8h", 0.1874, 0.6874, 0], ["P", "4b", 0, 0.5, 0.25], ["N", "4c", 0, 0, 0], ["N", "16l", 0.1323, 0.6323, 0.351]], "relaxed_in": "r²SCAN", "starting_structure": "a calculated one from the Alexandria database"}, "values": {"electron_mass_mₑ": 9.8, "electron_masses_by_direction_mₑ": {"in the ab plane": 11, "along c": 8.5}, "electron_density_of_states_mass_mₑ": 8.0, "effective_density_of_conduction_states_at_300_K_per_cm3": 5.7e+20, "conduction_bottom_at": "Γ", "distance_to_the_next_conduction_band_eV": 0.0, "hole_mass_mₑ": 0.6, "hole_masses_by_direction_mₑ": {"in the ab plane": 0.65, "along c": 0.53}, "hole_density_of_states_mass_mₑ": 0.58, "effective_density_of_valence_states_at_300_K_per_cm3": 1.1e+19, "valence_top_at": "zone-boundary point k = (0, 0, 1)", "distance_to_the_next_valence_band_eV": 0.16}, "ground_state": {"method": "r²SCAN", "program": "dft", "energy_above_hull_meV_per_atom": 0, "magnetic_order": "none"}, "notes_on_the_results": {"notes": ["The gap of these bands, 0.61 eV, is well under HSE06's with spin–orbit coupling, 1.44, so their edges may be other states than the real ones, or have other shapes.", "The conduction band may be cerium's 4f, which r²SCAN misplaces.", "The remaining notes are on the crystal's structure and ground state.", "At its size, the gap in r²SCAN is typically 20 to 40% too narrow, by our tests, and can be under half the real one."], "on_the_method": {"known_error": "We have no test on bands as narrow as its electrons', whose masses depend strongly on the functional, and whose real carriers often hop as small polarons."}}, "run_times": {"this_property": ["r²SCAN single point with band energies (18 atoms, 5×5×5 k-mesh, bands at 30 k-points): 25 s on 4 vCPUs (Intel Xeon).", "r²SCAN single point with band energies, 4 runs (18 atoms, 5×5×5 k-mesh): from 7 s (bands at 151 k-points) to 13 s (bands at 320 k-points) on 16 vCPUs (AMD EPYC), summing to 38 s.", "BoltzTraP2, band interpolation and Boltzmann transport (18 atoms, 21 bands, 229 irreducible k-points): 9 s on 4 vCPUs (AMD EPYC).", "Together these used 12 vCPU-minutes."]}}